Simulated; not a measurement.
{"formula": "Zr3Pd4Cu2", "space_group": "C2/m", "property": "electric field gradients and quadrupole couplings", "method": {"name": "r²SCAN", "program": "our DFT code", "known_error": "In our tests on 74 crystals, 83 quadrupole couplings of various elements lay typically 10% from the measured ones, and within 25% four times in five, though small ones can be far off."}, "notes": ["The gradients are for atoms at rest. Vzz is the tensor's principal value of largest size. A coupling is the size of eQVzz/h, for the isotope's tabulated quadrupole moment Q (Stone, IAEA, INDC(NDS)-0833, 2021). A site's number counts its element's sites in the structure's order."], "caution": "Some of these results are doubtful; see the notes after them.", "structure": {"cell": {"a": 13.315, "b": 3.473, "c": 6.973, "beta": 112.27}, "sites": [["Zr", "2a", 0, 0, 0], ["Zr", "4i", 0.1348, 0, 0.6634], ["Pd", "4i", 0.2045, 0, 0.3197], ["Pd", "4i", 0.4738, 0, 0.6791], ["Cu", "4i", 0.3254, 0, 0.0011]], "relaxed_in": "r²SCAN", "starting_structure": "a calculated one from the Alexandria database"}, "values": {"sites": {"Zr1": {"Vzz_1e21_V_per_m2": 1.51, "asymmetry": 0.39, "isotope": "91Zr", "quadrupole_coupling_size_MHz": 6.43, "highest_NQR_line_MHz": 1.88}, "Zr2": {"Vzz_1e21_V_per_m2": 3.14, "asymmetry": 0.11, "isotope": "91Zr", "quadrupole_coupling_size_MHz": 13.4, "highest_NQR_line_MHz": 4.0}, "Pd1": {"Vzz_1e21_V_per_m2": 7.56, "asymmetry": 0.34, "isotope": "105Pd", "quadrupole_coupling_size_MHz": 121, "highest_NQR_line_MHz": 35.4}, "Pd2": {"Vzz_1e21_V_per_m2": 11.3, "asymmetry": 0.25, "isotope": "105Pd", "quadrupole_coupling_size_MHz": 181, "highest_NQR_line_MHz": 53.6}, "Cu": {"Vzz_1e21_V_per_m2": 0.7, "asymmetry": 0.3, "Vzz_axis": "at 80° to its shortest bond (to Cu)", "isotope": "63Cu", "quadrupole_coupling_size_MHz": 3.71, "highest_NQR_line_MHz": 1.88}}}, "ground_state": {"method": "r²SCAN", "program": "our DFT code", "energy_above_hull_meV_per_atom": 31, "magnetic_order": "none"}, "notes_on_the_results": {"notes": ["By Löwdin's projections, Cu's d orbitals hold 9.69 electrons, and dxy + dx²−y² − (dxz + dyz)/2 − dz² is +0.01, with z along the axis of Vzz. These counts move charge from anions to cations, so they compare only between sites with like neighbours, and to about 0.03 electron. A positive imbalance makes Vzz more positive, but uneven p orbitals, which aren't counted, often outweigh it.", "The gradient at Pd1 and Pd2 is what is left of large parts that cancel. In our repeats of gradients over 0.3 × 10²¹ V/m² that passed our other checks, our DFT code's and VASP's sizes differed by over a quarter at 3 of 36 sites of Pd and 12 of 55 of Pt.", "At Zr1, Zr2, Pd1 and Pd2, a coarser mesh of k-points may change the gradient by up to a quarter, or by 0.04 × 10²¹ V/m² where it is small."]}, "run_times": {"this_property": ["Our DFT code, r²SCAN single point with electric field gradients, 2 runs (9 atoms): 31 s (1,323 k-points) and 50 s (2,916 k-points) on 16 vCPUs (Intel Xeon).", "Our DFT code, r²SCAN single point (9 atoms, 588 k-points): 25 s on 16 vCPUs (Intel Xeon).", "Together these used 28 vCPU-minutes."]}}